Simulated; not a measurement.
{"formula": "TaRh4Pt7", "space_group": "P-1", "property": "electric field gradients and quadrupole couplings", "method": {"name": "r²SCAN", "program": "dft", "known_error": "These runs use's own PAW data, which differ from the ground state's."}, "notes": ["The gradients are for atoms at rest. Vzz is the tensor's principal value of largest size. A coupling is the size of eQVzz/h, for the isotope's tabulated quadrupole moment Q (Stone, IAEA, INDC(NDS)-0833, 2021). A site's number counts its element's sites in the structure's order.", "Spin–orbit coupling is left out, which can move the gradients at and beside Ta and Pt. In our tests it moved some heavy elements' by next to nothing, and Bi's in Bi₂Se₃ by over half."], "caution": "Some of these results are doubtful; see the notes after them.", "values": {"sites": {"Ta": {"Vzz_1e21_V_per_m2": 5.4, "asymmetry": 0.07, "isotope": "181Ta", "quadrupole_coupling_size_MHz": 414, "highest_NQR_line_MHz": 88.6}, "Rh1": {"Vzz_1e21_V_per_m2": 1.5, "asymmetry": 0.65}, "Rh2": {"Vzz_1e21_V_per_m2": -1.93, "asymmetry": 0.67}, "Pt1": {"Vzz_1e21_V_per_m2": 11.9, "asymmetry": 0.53, "Vzz_axis": "along b (towards a neighbouring Ta)"}, "Pt2": {"Vzz_1e21_V_per_m2": -2.95, "asymmetry": 0.79, "Vzz_axis": "at 27° to its shortest bond (to Pt)"}, "Pt3": {"Vzz_1e21_V_per_m2": 4.66, "asymmetry": 0.28, "Vzz_axis": "along its bonds to Pt and Ta"}, "Pt4": {"Vzz_1e21_V_per_m2": -1.57, "asymmetry": 0.34, "Vzz_axis": "at 64° to its shortest bond (to Rh)"}}}, "structure": {"cell": {"a": 4.794, "b": 5.518, "c": 7.298, "alpha": 100.87, "beta": 109.09, "gamma": 90.09}, "sites": [["Ta", "1a", 0, 0, 0], ["Rh", "2i", 0.167, 0.4137, 0.662], ["Rh", "2i", 0.3347, 0.8321, 0.3288], ["Pt", "1c", 0, 0.5, 0], ["Pt", "2i", 0.1621, 0.9184, 0.6656], ["Pt", "2i", 0.3258, 0.3321, 0.3282], ["Pt", "2i", 0.4991, 0.7507, 0.0002]], "relaxed_in": "r²SCAN", "starting_structure": "a calculated one from the Alexandria database"}, "ground_state": {"method": "r²SCAN", "program": "dft", "energy_above_hull_meV_per_atom": 55, "magnetic_order": "none"}, "notes_on_the_results": {"notes": ["At Pt2, a coarser mesh of k-points changes the gradient by 6%.", "By Löwdin's projections in the DFT code, Pt1's d orbitals hold 8.96 electrons, and dxy + dx²−y² − (dxz + dyz)/2 − dz² is +0.08, with z along the axis of Vzz; Pt2's d orbitals hold 8.88 electrons, and dxy + dx²−y² − (dxz + dyz)/2 − dz² is −0.01, with z along the axis of Vzz; Pt3's d orbitals hold 8.90 electrons, and dxy + dx²−y² − (dxz + dyz)/2 − dz² is +0.01, with z along the axis of Vzz. These counts move charge from anions to cations, so they compare only between sites with like neighbours, and to about 0.03 electron. A positive imbalance makes Vzz more positive, but uneven p orbitals, which aren't counted, often outweigh it.", "The gradient at Pt1, Pt2, Pt3 and Pt4 is what is left of large parts that cancel.", "At Ta, Rh1 and Rh2, a coarser mesh of k-points may change the gradient by up to a quarter, or by 0.04 × 10²¹ V/m² where it is small.", "We haven't compared a gradient at Pt1, Pt2, Pt3 and Pt4 with measurement, so the known error doesn't cover it."]}, "run_times": {"this_property": ["r²SCAN single point with electric field gradients (12 atoms, 1,056 k-points): 2.8 min on 16 vCPUs (Intel Xeon).", "r²SCAN single point with electric field gradients on a coarser k-mesh as a check (12 atoms, 540 k-points): 40 s on 16 vCPUs (Intel Xeon).", "r²SCAN single point (12 atoms, 540 k-points): 37 s on 16 vCPUs (AMD EPYC).", "Together these used 65 vCPU-minutes."]}}